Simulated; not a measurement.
{"formula": "Sr2In5Sn", "space_group": "I4mm", "property": "Bader charges", "method": {"name": "r²SCAN, with Bader's analysis of the density", "program": "our DFT code", "known_error": "In our tests on over 100 crystals, our DFT code's and VASP's mean charges of an element differed by 0.01 e in the median, and by about 0.3 e at most, in perchlorates, where our DFT code's match a calculation with all the electrons."}, "notes": ["Sites are numbered by element in the order of the structure's list, and are given only where an element's atoms differ by 0.05 e or more.", "A Bader charge is not an oxidation state: in a salt it's usually smaller, and in an alloy it also counts how the atoms share the space.", "Our own script averages the atoms' charges, and gives any maximum of the density on a bond between two like atoms of a non-metal or metalloid to those atoms.", "Electrons between the atoms, as in an electride, count as an atom's unless the density has a maximum there.", "The values leave out spin–orbit coupling."], "structure": {"cell": {"a": 6.553, "c": 11.15}, "sites": [["Sr", "4b", 0, 0.5, 0], ["In", "2a", 0, 0, 0.0945], ["In", "8c", 0.2284, 0.2284, 0.7479], ["Sn", "2a", 0, 0, 0.4068]], "relaxed_in": "r²SCAN", "starting_structure": "a calculated one from the Alexandria database"}, "values": {"mean_charges_e": {"Sr": 1.35, "In": -0.36, "Sn": -0.89}, "charges_of_unlike_sites_e": {"In1": -0.67, "In2": -0.28}, "mean_basin_volumes_Å3": {"Sr": 21.1, "In": 31.9, "Sn": 37.6}}, "ground_state": {"method": "r²SCAN", "program": "our DFT code", "energy_above_hull_meV_per_atom": 54, "magnetic_order": "none"}, "run_times": {"this_property": ["Our DFT code, r²SCAN single point with Bader charges (8 atoms, 432 k-points): 36 s on 4 vCPUs (AMD EPYC)."]}}